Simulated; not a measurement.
{"formula": "TlMnCrS3", "space_group": "P2_1/m", "property": "band gap", "method": {"name": "HSE06, without phonons or spin–orbit coupling, but for the values that name the coupling", "program": "dft", "known_error": "In our tests on 44 magnetic insulators of 3d metals, HSE06 missed the measured gap, mostly an edge of absorption, by 0.7 eV on average, and was usually too wide."}, "notes": ["Whether the gap is direct is judged in the zone of the magnetic cell, which is twice as large as the crystal's primitive cell and folds its bands.", "HSE06 can open a false gap in a magnetic chalcogenide, pnictide or intermetallic compound of V, Cr, Fe, Co or Ni that is really a metal, or make a real gap far too wide: in one of our tests three times the measured one.", "That is with the moments along c, and is only an estimate, since a magnet's band edges may be other states in the two methods.", "The remaining notes are on the crystal's structure and ground state.", "r²SCAN can choose the wrong magnetic order, or give one to a crystal that really has none."], "values": {"band_gap_eV": 1.52, "gap_type": "indirect", "least_direct_gap_eV": 1.78, "band_gap_with_spin_orbit_eV": 1.42}, "structure": {"cell": {"a": 8.104, "b": 3.682, "c": 9.829, "beta": 117.12}, "sites": [["Tl", "2e", 0, 0.25, 0.2607], ["Mn", "2e", 0.4522, 0.25, 0.882], ["Cr", "2e", 0.5364, 0.25, 0.3616], ["S", "2e", 0.2518, 0.25, 0.6242], ["S", "2e", 0.344, 0.25, 0.0696], ["S", "2e", 0.6559, 0.25, 0.6303]], "relaxed_in": "r²SCAN", "starting_structure": "a calculated one from the Alexandria database"}, "ground_state": {"method": "r²SCAN", "program": "dft", "energy_above_hull_meV_per_atom": 33, "band_gap_eV": 0.99, "band_gap_with_spin_orbit_eV": 0.89, "magnetic_order": "antiferromagnetic"}, "notes_on_the_results": {"notes": ["The gap with spin–orbit coupling is HSE06's, less the 0.10 eV that the coupling takes from the gap in r²SCAN on this structure."]}, "run_times": {"this_property": ["HSE06 single point with band energies (24 atoms, 18 k-points, bands at 10 k-points, spin-polarised): 1.7 min on 16 vCPUs (Intel Xeon)."]}}